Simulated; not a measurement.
{"formula": "Li3Al2", "space_group": "R-3m", "property": "relaxed structure and ground state", "method": {"name": "r²SCANh", "program": "dft", "in_general": "The crystal is relaxed with density functional theory in a plane-wave PAW code, using r²SCANh, a hybrid of r²SCAN with a tenth of exact exchange, with spin. DFT starts from a learned potential's guess (PET-MAD or PET-OMat) where that lies near the starting structure, and from the starting structure too where the guess goes far. A few collinear magnetic orders are tried wherever a moment survives, and the relaxation keeps the starting symmetry unless such an order lowers it. All this is at 0 K, for perfectly ordered crystals, without zero-point energy, spin–orbit coupling, a Hubbard U or long-range dispersion forces. Here r²SCAN relaxes each crystal first and searches its magnetic orders. r²SCANh then relaxes it again on a coarser k-mesh, and its energy is corrected to the usual mesh by the change that r²SCAN shows between the two. That leaves an error of about 2 meV per atom in an insulator, and up to 20 in a metal. Where both functionals give a crystal no moments and a gap of over 0.15 eV, and r²SCAN shows that the coarser mesh displaces its structure, that is corrected in the same way."}, "notes": ["r²SCANh began from r²SCAN's result, and ran on a coarser k-mesh. Its energy is corrected to the usual mesh by the change that r²SCAN shows between the two, which in a metal leaves it uncertain by 5 to 20 meV per atom."], "values": {"volume_Å3_per_atom": 16.16, "density_g_per_cm3": 1.54, "formation_energy_eV_per_atom": -0.202, "band_gap_eV": 0.0, "magnetic_order": "none"}, "structure": {"cell": {"a": 4.439, "c": 14.207}, "sites": [["Li", "3a", 0, 0, 0], ["Li", "6c", 0, 0, 0.4035], ["Al", "6c", 0, 0, 0.1958]], "relaxed_in": "r²SCANh", "starting_structure": "a calculated one from the Materials Project", "before_relaxation": {"space_group": "R-3m", "cell": {"a": 4.434, "c": 14.119}, "sites": [["Li", "3a", 0, 0, 0], ["Li", "6c", 0, 0, 0.4022], ["Al", "6c", 0, 0, 0.1964]]}}, "notes_on_the_results": {"notes": ["Relaxed Li₃Al₂: space group R-3m, 5 atoms in the primitive cell, 16.16 Å³ per atom, 1.54 g/cm³", "Neighbours: Li1 has 6 Li at 2.75 Å and 8 Al (2 at 2.78 and 6 at 3.22 Å). Li2 has 7 Al (3 at 2.74, 1 at 2.95 and 3 at 3.12 Å) and 7 Li (1 at 2.74, 3 at 2.75 and 3 at 3.25 Å). Al has 3 Al at 2.69 Å and 11 Li at 2.74 to 3.22 Å.", "Formation energy: −0.202 eV per atom, from bcc Li (space group Im-3m) and fcc Al (space group Fm-3m).", "Magnetism: no moments.", "r²SCAN had relaxed the crystal to 16.18 Å³ per atom.", "Band gap (r²SCANh): none, so it is a metal."]}, "run_times": {"this_calculation": ["r²SCAN single point, 6 runs (5 atoms): from 3 s (100 k-points, spin-polarised) to 6 s (11×11×11 k-mesh) on 4 vCPUs, summing to 24 s.", "r²SCAN relaxation (5 atoms, 675 k-points, 5 steps): 5 s on 4 vCPUs (AMD EPYC).", "r²SCAN relaxation (5 atoms, 11×11×11 k-mesh, 4 steps): 6 s on 16 vCPUs (AMD EPYC).", "r²SCANh relaxation (5 atoms, 196 k-points, 4 steps): 47 s on 16 vCPUs (AMD EPYC).", "Together these used 16 vCPU-minutes."]}}